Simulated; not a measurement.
{"formula": "Ba2PbIrO6", "space_group": "C2/m", "property": "magnetocrystalline anisotropy and orbital moments", "method": {"name": "r²SCAN with spin–orbit coupling, in the projected form, by second variation", "program": "dft", "known_error": "Our tests hardly cover such a crystal, and so don't give its error. r²SCAN has no unique form for spins that can tilt. On 60 random magnets with small cells, in the DFT code but with older PAW data and coarser k-meshes, the spin–orbit part in its multicollinear form, which we trust less, differed from the projected form's by a median of 21%, and had the other sign for 6. In the projected form, second variation came within 10% of self-consistent runs for 56 of the 58 of those that had both."}, "notes": ["With so heavy an element, second variation can be a third off a self-consistent result.", "With 4d and 5d ions we have set three insulators against measurements, whose sizes are uncertain by a factor of two or three. For SrRu₂O₆ and NaOsO₃ r²SCAN gave the measured easy axis, but a smaller size, by up to about five times, or fifteen with canting left out. For (NH₄)₂ReF₆, with rubidium standing in for its ammonium, it gave about twice the size that a powder's susceptibility suggests, and the other sign.", "The anisotropy is for 0 K, and includes the dipolar energy. We haven't tested the orbital moments against measurements.", "An element's sites are numbered as they come in the structure.", "The remaining notes are on the crystal's structure and ground state.", "The ground state's two gaps alone don't show whether spin–orbit coupling has inverted the bands.", "With spin–orbit coupling a gap in r²SCAN is usually too narrow, unless the bands are inverted, so it needn't be nearer the real one than the gap without.", "The magnetic orders were compared without spin–orbit coupling, which is strong on Ir, and can change which is lowest.", "r²SCAN can choose the wrong magnetic order, or give one to a crystal that really has none."], "caution": "The crystal's structure or ground state is in some doubt; see the notes after the results.", "structure": {"cell": {"a": 10.423, "b": 6.004, "c": 6.185, "beta": 124.68}, "sites": [["Ba", "4i", 0.2459, 0, 0.7393], ["Pb", "2a", 0, 0, 0], ["Ir", "2d", 0, 0.5, 0.5], ["O", "4i", 0.2816, 0, 0.2068], ["O", "8j", 0.0432, 0.2726, 0.327]], "relaxed_in": "r²SCAN", "starting_structure": "a calculated one, made by putting other elements into a structure from the Materials Project or the Crystallography Open Database and relaxing it with the learned potential PET-OMat"}, "values": {"anisotropy_constant_MJ_per_m3": 2.1, "anisotropy_energy_meV_per_magnetic_atom": 2.1, "easy_axis": "[0.63 0 1]", "hard_axis": "[1 0 −2]", "direction_is_clear_of_the_known_error": null, "orbital_moments_μB": {"spins along [0.63 0 1]": {"Ir": 0.003, "O1": -0.013, "O2": 0.024}, "spins along b": {"Ir": -0.003, "O1": 0.025, "O2": 0.005}}}, "ground_state": {"method": "r²SCAN", "program": "dft", "energy_above_hull_meV_per_atom": 32, "magnetic_order": "antiferromagnetic"}, "notes_on_the_results": {"notes": ["In the calculated order, spins are opposed in 2/3 of the Ir–Ir pairs at 6.01 Å and in all at 6.14 Å. The real crystal's pattern can be another.", "These values may be far off, even in sign, since it is an insulator whose Ir has a d orbital of the minority spin that is 54% full.", "Spin–orbit coupling is added to the collinear state by second variation. In r²SCAN the spin moments within atomic spheres are Ir ±1.17, O1 ±0.16, O2 ±0.17 μB. Without spin–orbit coupling, and on a rough k-mesh, the gap is about 0.6 eV.", "The easiest direction comes out as [0.63 0 1]. Spins along b cost 2.09 meV per magnetic atom more, and along [1 0 −2], the hardest, 5.10. The barrier between the first two is K = 2.10 MJ/m³, to within about 0.03 from the k-points and their smearing.", "In meV per magnetic atom, the energy along b less that along [0.63 0 1] is made of +2.10 from spin–orbit coupling in second variation and −0.01 from the dipolar fields between the atoms (without a sample's shape). Half the change in each element's spin–orbit energy is Ba −0.20, Pb +0.10, Ir +2.67, O −0.01. That splits what two elements cause together equally between them, and would add up to the first part if second order were exact.", "Orbital moments are means over a site's atoms, projected on orthogonalised (Löwdin) atomic orbitals, in second variation, and positive where parallel to the atom's spin.", "The dipolar part is summed over the spin density of the run without spin–orbit coupling. It leaves out each atom's field on itself, taking an atom to be all the points that lie nearest to it.", "In its projected form, r²SCAN sees the spin density only along the direction that is being tested, so a tilt of the spins away from that direction has no exchange field.", "The finest k-mesh has 2,025 points, with a smearing of 0.05 eV. The directions are compared by their free energies at that smearing. The PAW data and the cutoff, of 627 eV, are the defaults of the DFT code.", "The remaining notes are on the crystal's structure and ground state.", "Without a U, the gap in r²SCAN of a compound with moments on an open d shell can be several times too narrow."]}, "run_times": {"this_property": ["r²SCAN single point (20 atoms, 75 k-points, spin-polarised): 17 s on 8 vCPUs (Intel Xeon).", "NumPy and SciPy, dipolar sum over the spin density: 7 s on 8 vCPUs (Intel Xeon).", "r²SCAN single point with force-theorem magnetic anisotropy, continued from the converged state, 2 runs (20 atoms, 75 k-points, spin-polarised): 4.6 min (600-point k-mesh for the non-self-consistent bands) and 11 min (2,025-point k-mesh for the non-self-consistent bands) on 8 vCPUs (Intel Xeon).", "Together these used 2.2 vCPU-hours."]}}